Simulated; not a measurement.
{"formula": "Zr4AuAs", "space_group": "P4/mcc", "property": "Bader charges", "method": {"name": "r²SCAN, with Bader's analysis of the density", "program": "our DFT code", "known_error": "In our tests on over 100 crystals, our DFT code's and VASP's mean charges of an element differed by 0.01 e in the median, and by about 0.3 e at most, in perchlorates, where our DFT code's match a calculation with all the electrons."}, "notes": ["A Bader charge is not an oxidation state: in a salt it's usually smaller, and in an alloy it also counts how the atoms share the space.", "Our own script averages the atoms' charges, and gives any maximum of the density on a bond between two like atoms of a non-metal or metalloid to those atoms.", "Electrons between the atoms, as in an electride, count as an atom's unless the density has a maximum there.", "The values leave out spin–orbit coupling."], "values": {"mean_charges_e": {"Zr": 0.84, "Au": -1.78, "As": -1.56}, "mean_basin_volumes_Å3": {"Zr": 18.9, "Au": 25.0, "As": 22.4}}, "structure": {"cell": {"a": 6.661, "c": 5.545}, "sites": [["Zr", "8m", 0.1584, 0.3495, 0], ["Au", "2a", 0, 0, 0.25], ["As", "2c", 0.5, 0.5, 0.25]], "relaxed_in": "r²SCAN", "starting_structure": "a calculated one from the Alexandria database"}, "ground_state": {"method": "r²SCAN", "program": "our DFT code", "energy_above_hull_meV_per_atom": 61, "magnetic_order": "none"}, "run_times": {"this_property": ["Our DFT code, r²SCAN single point with Bader charges (12 atoms, 360 k-points): 49 s on 4 vCPUs (Intel Xeon)."]}}